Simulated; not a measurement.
{"series": "The residual resistivity of metals with Ge on sites of the host, about 3 for each 100 of all the crystal's sites", "what_changes": "the host", "about": "These values are gathered from the members' own records, and the series may have further members that aren't given here. A pair of members is compared in the methods that have both. The methods disagree on it if two put it in opposite orders, each by more than any stated margin, and it's otherwise too close to tell if one is within that margin. Signs are counted likewise. A percentage is null where the mean size is within the margin. Agreement between methods doesn't show that they're right.", "quantities": [{"quantity": "the residual resistivity, in µΩ·cm", "methods_and_checks": ["The Kubo–Greenwood formula on plane-wave DFT in VASP, with our own extrapolation from an added scattering rate η to none, in three random supercells of about 200 sites, with their atoms at rest after relaxations by a learned potential and then PBEsol. The cells' scatter leaves a value unsure by several per cent or more, in all the methods alike, so close members' order is unsure. We didn't calculate whether a crystal would hold so much disorder. We compared about 680 of our results with about 3 defects for each 100 sites, in PBEsol, with the dilute limit by another method and program, which they needn't match exactly. In hosts with ample carriers, about 530 defects with no spin gave a median of 0.99 times that limit, with four fifths between 0.78 and 1.22 times, and all between 0.3 and 2.5. Another 70 weak scatterers, whose limit is under 5 µΩ·cm, gave 0.8 to 2.3 times, and 34 that were run with spin 0.2 to 1.9. In semimetals and other hosts with few carriers, 46 gave 0.1 to 3.3 times. That leaves out the cases that we call unresolved and ten whose guests lay in another place, and no larger amount was compared. The functionals share these errors, so their spread is no bound on them. This method narrowly passed its lab check on crystals. r²SCAN (or PBEsol, for three with moments) was off by a factor of 1.32 on average, where our limit for passing is 1.35, against the measured residual resistivities of 21 crystals with 2 to 26% of vacancies or solutes. It gave 0.6 to 1.3 times the measured value, but 3.5 times for one nitride whose perfect crystal is unstable. It put in the right order all ten pairs that differ only in amount, and whose measured values differ by over 20%. None had interstitials or exchanged atoms, and none was of NiAl, TiN, Ru, Mo, Rh or Ir."], "members": [{"member": "Cu (fcc), with 2.9 for each 100 of all its sites", "r²SCAN": 7.6, "PBEsol": 7.4, "LDA": 7.4}, {"member": "Ir (fcc), with 2.9 for each 100 of all its sites", "r²SCAN": 12.1, "PBEsol": 12.4, "LDA": 12.2}, {"member": "Mo (bcc), with 3.0 for each 100 of all its sites", "r²SCAN": 21.9, "PBEsol": 21.1, "LDA": 20.8}, {"member": "Rh (fcc), with 2.9 for each 100 of all its sites", "r²SCAN": 10.0, "PBEsol": 10.3, "LDA": 10.3}, {"member": "Ru (hcp), with 3.1 for each 100 of all its sites", "r²SCAN": 23.6, "PBEsol": 23.7, "LDA": 23.3}, {"member": "Ta (bcc), with 3.0 for each 100 of all its sites", "r²SCAN": 17.0, "PBEsol": 16.9, "LDA": 17.0}, {"member": "W (bcc), with 3.0 for each 100 of all its sites", "note": "Spin–orbit coupling, which these values lack, raised the resistivity of a lone defect of their sort by 50% in our other runs.", "r²SCAN": 30.3, "PBEsol": 25.6, "LDA": 24.2}], "agreement": {"margin": 2.0, "all methods": {"on_each_member's_sign": {"agree": 7, "disagree": 0}, "on_each_pair's_order": {"agree": 18, "disagree": 0, "too_close_to_tell": 3}}, "PBEsol against r²SCAN": {"on_each_member's_sign": {"agree": 7, "disagree": 0}, "on_each_pair's_order": {"agree": 19, "disagree": 0, "too_close_to_tell": 2}, "mean_difference": -0.729, "mean_absolute_difference_as_percent_of_the_mean_size": 5.3, "mean_absolute_difference_in_changes_between_members_as_percent_of_their_mean_size": 16.7}, "LDA against r²SCAN": {"on_each_member's_sign": {"agree": 7, "disagree": 0}, "on_each_pair's_order": {"agree": 18, "disagree": 0, "too_close_to_tell": 3}, "mean_difference": -1.04, "mean_absolute_difference_as_percent_of_the_mean_size": 6.6, "mean_absolute_difference_in_changes_between_members_as_percent_of_their_mean_size": 20.8}}}]}